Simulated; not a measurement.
{"formula": "NiSeO3", "space_group": "Pnma", "property": "surface energy and band edges", "of": {"face": "(1 0 0)", "termination": "2 O, with O at 0.66 Å beneath it as cut"}, "method": {"name": "r²SCAN+U (U = 2.4 eV on Ni) on a slab, with HSE06 for the band edges that are marked so", "program": "dft", "known_error": "Magnets with a gap are untested, and on ten faces of other crystals ionisation energies were on average 0.8 eV too low in r²SCAN and 0.4 eV off in HSE06, and up to 1.7 and 1.1 too low. No slab in those tests had a U."}, "notes": ["The slab was started in the crystal's magnetic order, and no other was tried at the face.", "The band edges are the crystal's own, and leave out the face's states in the gap.", "The moments are sizes, for each element's outermost atoms, however deep those lie. Each is within a sphere whose radius is about 0.4 of its atom's shortest bond, so a change in that bond at the face changes the value by that alone.", "The cut breaks 10.7 Ni–O (2.07 Å) bonds per nm², for the two new faces together.", "With a U, the d or f electrons at a face may have several states, and no other was sought.", "The slab is bare and stoichiometric. A learned potential (PET-OMat) chose its cut and starting positions, from which r²SCAN+U relaxed it, with its middle held. A reconstruction may have been missed.", "The remaining notes are on the crystal's structure and ground state.", "A real form can lie above another if it is made at high pressure or temperature. DFT can also misrank two forms, as r²SCAN puts rutile above anatase, and hcp Co above bcc.", "In our tests on oxides of divalent Mn or Ni, the gap in r²SCAN with a U was mostly too narrow, by up to 1.8 eV.", "r²SCAN+U can choose the wrong magnetic order, or give one to a crystal that really has none."], "structure": {"cell": {"a": 5.903, "b": 7.548, "c": 4.949}, "sites": [["Ni", "4a", 0, 0, 0], ["Se", "4c", 0.0212, 0.25, 0.4805], ["O", "4c", 0.0719, 0.25, 0.8237], ["O", "8d", 0.183, 0.0753, 0.361]], "relaxed_in": "r²SCAN+U (U = 2.4 eV on Ni)", "starting_structure": "a calculated one from the Materials Project", "slab": {"atoms": 60, "thickness_A": 17.7, "surface_cell": {"a": 4.95, "b": 7.55, "gamma": 90.0}}}, "values": {"surface_energy_J_per_m2": 0.67, "ionisation_energy_eV": 7.74, "electron_affinity_eV": 4.37, "ionisation_energy_hse06_eV": 8.33, "electron_affinity_hse06_eV": 3.9, "gap_at_face_eV": 2.68, "filled_surface_states_above_valence_top_eV": 0.6, "empty_surface_states_below_conduction_bottom_eV": 0.1, "tensile_surface_stress_averaged_over_directions_N_per_m": 1.6, "outer_atoms_move_out_from_slab_middle_A": {"O": -0.1}, "moment_within_spheres_of_topmost_atoms_μB": {"Ni": 1.67}, "their_moment_within_spheres_in_the_crystal_μB": {"Ni": 1.71}}, "ground_state": {"method": "r²SCAN+U", "program": "dft", "energy_above_hull_meV_per_atom": 17, "magnetic_order": "antiferromagnetic"}, "notes_on_the_results": {"notes": ["The remaining notes are on the crystal's structure and ground state.", "The crystal lies 17 meV per atom above another structure of this formula, one from the Materials Project in space group C2/c."]}, "run_times": {"this_property": ["The learned potential PET-OMat, first guess at the structure, which DFT may not use (20 atoms): 10 s on 4 vCPUs (AMD EPYC).", "The learned potential PET-OMat, screening and relaxations of candidate slabs, 4 runs: from 1.7 min (at most 192 atoms, 1 face) to 5.0 min (at most 96 atoms, 11 faces) on 16 vCPUs (AMD EPYC), summing to 11 min.", "r²SCAN+U relaxation in a fixed cell (60 atoms, 9 k-points, spin-polarised, cell with vacuum, 5 steps): 79 s on 16 vCPUs (AMD EPYC).", "r²SCAN+U single point, 2 runs (spin-polarised): 33 s (20 atoms, 60 k-points) and 3.9 min (60 atoms, 12 k-points, cell with vacuum) on 4 vCPUs (Intel Xeon).", "r²SCAN+U relaxation in a fixed cell, 5 runs (spin-polarised, cell with vacuum): from 46 s (40 atoms, 12 k-points, 6 steps) to 2.7 min (100 atoms, 9 k-points, 7 steps) on 16 vCPUs (AMD EPYC), summing to 8.5 min.", "r²SCAN+U single point, 10 runs (spin-polarised): from 12 s (20 atoms, 90 k-points) to 4.0 min (100 atoms, 15 k-points, cell with vacuum) on 16 vCPUs, summing to 12 min.", "r²SCAN+U single point with band energies, 3 runs (spin-polarised, cell with vacuum): from 2.7 min (60 atoms, 15 k-points, bands at 29 k-points) to 6.7 min (100 atoms, 15 k-points, bands at 22 k-points) on 16 vCPUs (AMD EPYC), summing to 14 min.", "r²SCAN+U single point with band energies, 2 runs (20 atoms, bands at 1 k-point, spin-polarised): 18 s (24 k-points) and 24 s (54 k-points) on 4 vCPUs (AMD EPYC).", "HSE06 single point with band energies (20 atoms, 24 k-points, bands at 3 k-points, spin-polarised): 46 s on 16 vCPUs (AMD EPYC).", "HSE06 single point, 3 runs (6 k-points, spin-polarised, cell with vacuum): from 2.1 min (40 atoms) to 5.6 min (60 atoms) on 16 vCPUs (AMD EPYC), summing to 12 min.", "Together these used 16 vCPU-hours.", "These runs were for 3 cuts of its faces together."]}}